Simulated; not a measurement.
{"material": "amorphous SiO₂/largely crystalline HfO₂ with an oxide layer of 75% Dy and 25% Na", "family": "dipole layers between amorphous silica and largely crystalline hafnia", "design": {"dopant": "Na", "codopant": "Dy", "share": 75}, "added_cations_1e14_per_cm2": {"Dy": 5.44, "Na": 1.81}, "method": "Learned potentials made this structure. NEP89 quenched the two films, and PET-MAD relaxed them, and then, with every mass set to 25 u, melted the middle of the stack at 5000 K, held it at 3200 K for 4.5 ps, cooled it to 1400 K in 9 ps and then to 100 K, and relaxed it. r²SCAN in our DFT code at 500 eV (PAW, Γ point, dipole correction) then relaxed it for up to 12 steps, towards 0.12 eV/Å. Atoms tagged 0 stayed where the potentials put them, and those tagged 2 moved as one body. The undoped stacks' and crystalline oxides' values were calculated beforehand in our DFT code, with the same PAW files. A threshold shift is the vacuum step of a blank, which is the same stack with a layer of HfO₂, less this stack's. The learned potential is poor for open 4f shells, so it melted Y in place of Dy, and only the DFT relaxation tells the two apart. There Dy is trivalent, with its 4f electrons held in the core, so their levels are left out of the gap.", "check_against_measurements": "This method missed its check: for six elements, differences between mean shifts were 0.32 V off, where 0.25 was allowed and predicting no change gives 0.44. That supports a large change's direction, and not its size. The other quantities are unchecked. Measured with Dy alone, in other stacks: about −0.25 V from a 1 nm cap, of which an unknown share reached the interface (Van Elshocht et al., Journal of Vacuum Science and Technology B 27, 209, 2009). No measured shift was compared for Na.", "limits": "There is no silicon channel, gate metal or fixed charge, and the layer was put at the interface by hand. The potentials have no explicit long-range electrostatics. PET-MAD's energies favour large dipoles more than r²SCAN's do, so it probably exaggerates differences between layers. The slab's free faces can set its gap. The melt's height is fixed by an assumed volume for each oxide, which the added thickness mostly repeats.", "note": "This is one small glass. Its step scatters from glass to glass by 0.6 to 1.2 V, depending on the layer, so only the mean of many is a prediction. A state's shares are as our DFT code divides it among the atoms, and another division would give other shares.", "caution": "Some of these results are doubtful; see the notes after them.", "zero_of_the_shifts": "The blank only adds HfO₂ to HfO₂, which should shift nothing, yet its vacuum step lies 0.26 ± 0.05 V from that of the stack with no layer, for an unknown cause. So the zero of these shifts is unsure by about that much, and those from the blank were mostly more negative than the measured ones.", "threshold_shift_of_all_cells_V": {"mean": -0.84, "standard_error": 0.089, "cells": 127, "mean_from_the_stack_with_no_layer": -0.579}, "r2SCAN": {"vacuum_step_hafnia_less_silica_eV": -0.312, "slab_gap_eV": 3.961, "highest_filled_state_shares": {"O": 0.96, "Si": 0.0, "Hf": 0.03, "Dy": 0.01, "Na": 0.0}, "lowest_empty_state_shares": {"O": 0.63, "Si": 0.19, "Hf": 0.09, "Dy": 0.07, "Na": 0.02}, "threshold_shift_V": -1.208, "largest_force_left_eV_per_angstrom": 0.078, "dopants": {"Dy": {"effective_coordination_number": 4.98, "oxygen_bond_angstrom": 2.27, "share_of_its_oxygens_on_Si": 0.48, "share_of_its_oxygens_on_Hf": 0.62}, "Na": {"effective_coordination_number": 5.68, "oxygen_bond_angstrom": 2.457, "share_of_its_oxygens_on_Si": 0.85, "share_of_its_oxygens_on_Hf": 0.31}}, "Si_O_Si_bridges": 40, "oxygens_on_one_Si": 16, "O_O_bonds": 0}, "structure_from_the_learned_potentials": {"cell_angstrom": [10.5, 10.5, 29.0], "elements": "O Si O Si O O O Si O O Si Si O O Si Si O Si O Si O O O O O O Si O O Si Si O Si O O O O O O O O O Si O Si Si Si Si O O O O O O O O Si Si O O O O Si Si O O Si O O O O Si O O Hf O Hf O O O O O O O Hf Hf O Hf O O O O O O O O O O O Hf O Hf O O O Hf Hf O Hf O Hf O O O O Hf O O O O O Hf Hf Hf O Hf O Hf O O O O O Hf Hf O Hf Hf Hf O Hf O Hf O O O O Dy Dy O O Dy Dy O Dy O O Na O Na O Dy", "tags": "100110101110011100010110001110011100100000011001011110001000101100111110121121111111111222122111222222212111222122212121222111112221211222211122111111111111111111", "positions_angstrom": [[3.513, 0.846, 10.976], [8.084, 5.656, 6.681], [2.458, 1.23, 7.877], [3.198, 2.367, 11.19], [4.131, 6.403, 10.097], [4.621, 7.228, 5.586], [2.316, 3.016, 9.959], [8.967, 0.831, 7.265], [3.764, 7.988, 12.151], [6.754, 8.853, 11.138], [2.613, 4.121, 13.377], [7.81, 8.662, 6.882], [7.625, 8.585, 8.516], [8.274, 6.902, 10.517], [3.167, 6.632, 11.418], [7.882, 8.447, 10.104], [8.011, 5.58, 8.309], [2.859, 3.557, 5.848], [8.404, 7.239, 6.354], [10.326, 5.41, 14.214], [5.014, 1.647, 7.324], [9.842, 5.233, 15.713], [7.0, 10.113, 14.328], [6.356, 9.006, 6.25], [0.539, 3.223, 8.045], [4.599, 8.04, 8.049], [6.067, 2.602, 11.363], [9.254, 4.485, 10.481], [4.401, 7.829, 14.755], [5.016, 5.669, 6.0], [3.93, 6.607, 8.476], [4.579, 10.096, 13.353], [1.226, 7.381, 9.298], [3.053, 5.376, 12.411], [9.648, 1.973, 6.316], [4.716, 5.544, 7.578], [0.618, 0.49, 10.909], [10.43, 6.488, 9.033], [6.643, 5.344, 5.916], [5.637, 10.237, 8.839], [2.336, 6.854, 8.233], [2.965, 3.714, 7.459], [6.07, 1.26, 8.471], [6.173, 1.238, 12.278], [3.67, 8.748, 13.686], [10.417, 3.417, 6.527], [4.815, 8.59, 6.52], [5.848, 0.592, 13.76], [9.85, 0.458, 8.56], [9.24, 9.263, 10.505], [7.164, 10.221, 17.436], [9.578, 2.493, 12.236], [1.724, 7.05, 10.813], [3.967, 4.629, 5.253], [7.546, 1.38, 7.823], [0.984, 8.976, 9.125], [0.307, 1.067, 16.342], [3.644, 0.997, 6.735], [3.87, 9.921, 6.305], [9.304, 4.615, 6.296], [4.568, 3.219, 11.489], [1.226, 3.705, 5.544], [9.02, 5.826, 9.574], [8.806, 3.867, 11.993], [8.76, 9.914, 6.477], [3.258, 1.998, 5.488], [10.47, 10.065, 9.801], [1.218, 4.499, 14.128], [6.207, 2.204, 9.799], [7.184, 3.653, 11.855], [5.549, 1.656, 14.947], [2.073, 2.758, 8.412], [9.231, 1.244, 16.048], [3.182, 9.223, 21.925], [6.576, 3.77, 19.387], [10.161, 7.44, 18.399], [1.429, 8.109, 22.211], [1.456, 2.488, 20.19], [8.211, 2.675, 20.043], [9.951, 9.883, 14.156], [2.143, 9.198, 13.956], [10.111, 4.166, 18.697], [2.084, 0.076, 18.994], [1.344, 5.501, 20.246], [3.439, 9.049, 19.248], [3.244, 1.877, 19.254], [5.115, 8.316, 20.147], [10.18, 0.196, 23.314], [8.429, 4.294, 23.74], [4.928, 4.293, 23.747], [7.898, 5.501, 19.051], [8.431, 1.488, 23.689], [1.432, 9.548, 23.737], [6.129, 7.116, 17.496], [3.92, 9.096, 17.287], [0.137, 6.947, 13.797], [10.179, 9.224, 21.924], [8.428, 9.546, 23.739], [4.929, 6.736, 23.69], [3.181, 5.443, 23.316], [10.177, 1.446, 21.729], [3.182, 0.193, 23.316], [1.426, 6.738, 23.682], [9.474, 0.257, 19.232], [1.426, 1.489, 23.686], [10.184, 2.304, 19.367], [10.071, 5.9, 19.626], [8.977, 8.076, 15.831], [6.68, 0.194, 23.316], [3.182, 3.974, 21.925], [8.428, 2.858, 22.214], [8.03, 8.297, 20.027], [6.676, 3.975, 21.926], [3.181, 1.447, 21.734], [4.93, 9.545, 23.743], [8.363, 9.978, 15.762], [6.674, 6.697, 21.734], [3.327, 6.994, 18.627], [6.677, 9.225, 21.924], [4.936, 2.782, 20.118], [10.179, 6.696, 21.729], [8.428, 8.109, 22.213], [6.678, 5.443, 23.318], [3.942, 7.103, 16.614], [6.745, 4.964, 15.395], [0.632, 8.347, 15.145], [5.334, 5.358, 19.806], [3.214, 5.41, 19.803], [1.432, 4.296, 23.739], [3.181, 6.697, 21.732], [4.933, 1.488, 23.692], [0.716, 2.011, 17.599], [8.431, 6.735, 23.683], [5.389, 3.737, 15.833], [0.31, 9.331, 18.825], [10.181, 3.972, 21.924], [4.93, 8.107, 22.215], [1.431, 2.858, 22.212], [10.18, 5.444, 23.313], [4.051, 5.065, 16.557], [6.51, 6.996, 19.43], [2.875, 3.866, 18.639], [4.929, 2.857, 22.216], [6.678, 1.449, 21.732], [3.631, 3.67, 14.512], [1.557, 8.402, 20.1], [0.434, 9.923, 16.77], [0.474, 0.985, 13.092], [5.09, 0.375, 16.943], [2.237, 2.766, 12.472], [1.244, 1.619, 15.148], [2.206, 3.53, 16.527], [8.094, 6.155, 16.614], [4.776, 0.296, 19.161], [7.218, 10.382, 19.7], [3.63, 1.975, 17.188], [9.198, 4.956, 13.106], [8.739, 8.202, 12.874], [1.997, 7.3, 16.106], [10.142, 2.404, 10.022], [6.262, 3.14, 17.574], [4.846, 9.692, 10.726]]}, "structure_after_r2SCAN": {"cell_angstrom": [10.5, 10.5, 29.0], "elements": "O Si O Si O O O Si O O Si Si O O Si Si O Si O Si O O O O O O Si O O Si Si O Si O O O O O O O O O Si O Si Si Si Si O O O O O O O O Si Si O O O O Si Si O O Si O O O O Si O O Hf O Hf O O O O O O O Hf Hf O Hf O O O O O O O O O O O Hf O Hf O O O Hf Hf O Hf O Hf O O O O Hf O O O O O Hf Hf Hf O Hf O Hf O O O O O Hf Hf O Hf Hf Hf O Hf O Hf O O O O Dy Dy O O Dy Dy O Dy O O Na O Na O Dy", "tags": "100110101110011100010110001110011100100000011001011110001000101100111110121121111111111222122111222222212111222122212121222111112221211222211122111111111111111111", "positions_angstrom": [[3.485, 0.962, 10.918], [8.084, 5.656, 6.681], [2.458, 1.23, 7.877], [3.161, 2.472, 11.168], [4.135, 6.446, 10.097], [4.621, 7.228, 5.586], [2.299, 3.111, 9.931], [8.967, 0.831, 7.265], [3.664, 8.169, 12.053], [6.765, 8.898, 11.148], [2.496, 4.273, 13.294], [7.81, 8.662, 6.882], [7.625, 8.585, 8.516], [8.261, 6.926, 10.505], [3.158, 6.743, 11.385], [7.887, 8.472, 10.11], [8.011, 5.58, 8.309], [2.859, 3.557, 5.848], [8.404, 7.239, 6.354], [10.189, 5.59, 14.097], [5.014, 1.647, 7.324], [9.716, 5.431, 15.6], [6.805, 10.25, 14.257], [6.356, 9.006, 6.25], [0.539, 3.223, 8.045], [4.599, 8.04, 8.049], [6.013, 2.69, 11.289], [9.236, 4.497, 10.434], [4.213, 8.059, 14.617], [5.016, 5.669, 6.0], [3.93, 6.607, 8.476], [4.402, 10.31, 13.267], [1.218, 7.386, 9.283], [3.068, 5.514, 12.403], [9.648, 1.973, 6.316], [4.716, 5.544, 7.578], [0.637, 0.55, 10.841], [10.43, 6.488, 9.033], [6.643, 5.344, 5.916], [5.637, 10.237, 8.839], [2.336, 6.854, 8.233], [2.965, 3.714, 7.459], [6.07, 1.26, 8.471], [6.101, 1.295, 12.162], [3.469, 8.969, 13.563], [10.417, 3.417, 6.527], [4.815, 8.59, 6.52], [5.701, 0.765, 13.674], [9.85, 0.458, 8.56], [9.242, 9.294, 10.492], [6.903, 10.534, 17.281], [9.501, 2.53, 12.169], [1.695, 7.062, 10.795], [3.967, 4.629, 5.253], [7.546, 1.38, 7.823], [0.984, 8.976, 9.125], [0.041, 1.374, 16.166], [3.644, 0.997, 6.735], [3.87, 9.921, 6.305], [9.304, 4.615, 6.296], [4.53, 3.326, 11.448], [1.226, 3.705, 5.544], [9.011, 5.856, 9.568], [8.749, 3.911, 11.937], [8.76, 9.914, 6.477], [3.258, 1.998, 5.488], [10.479, 10.074, 9.79], [1.103, 4.717, 14.001], [6.162, 2.274, 9.738], [7.128, 3.726, 11.789], [5.412, 1.9, 14.78], [2.073, 2.758, 8.412], [8.975, 1.526, 15.812], [2.94, 9.674, 21.686], [6.34, 4.206, 19.214], [9.94, 7.82, 18.195], [1.187, 8.56, 21.972], [1.204, 2.898, 19.957], [7.976, 3.131, 19.835], [9.749, 10.062, 14.045], [1.934, 9.422, 13.784], [9.865, 4.582, 18.457], [1.808, 0.44, 18.774], [1.127, 5.866, 20.084], [3.166, 9.408, 19.034], [2.989, 2.252, 19.053], [4.904, 8.759, 19.897], [9.938, 0.647, 23.074], [8.187, 4.745, 23.5], [4.685, 4.744, 23.508], [7.671, 5.91, 18.875], [8.189, 1.939, 23.449], [1.19, 9.999, 23.498], [5.919, 7.45, 17.268], [3.67, 9.432, 17.086], [-0.06, 7.133, 13.669], [9.937, 9.675, 21.685], [8.186, 9.997, 23.5], [4.687, 7.187, 23.451], [2.939, 5.894, 23.076], [9.934, 1.897, 21.49], [2.94, 0.644, 23.077], [1.184, 7.188, 23.443], [9.181, 0.701, 19.023], [1.183, 1.94, 23.447], [9.928, 2.719, 19.15], [9.881, 6.29, 19.43], [8.758, 8.27, 15.669], [6.438, 0.645, 23.077], [2.94, 4.425, 21.686], [8.186, 3.309, 21.974], [7.829, 8.753, 19.799], [6.434, 4.426, 21.687], [2.939, 1.898, 21.494], [4.688, 9.996, 23.504], [8.167, 10.204, 15.696], [6.432, 7.148, 21.495], [3.093, 7.347, 18.462], [6.435, 9.676, 21.684], [4.666, 3.233, 19.885], [9.937, 7.147, 21.49], [8.186, 8.56, 21.974], [6.436, 5.894, 23.078], [3.763, 7.39, 16.478], [6.584, 5.248, 15.181], [0.393, 8.535, 15.022], [5.111, 5.806, 19.6], [2.994, 5.744, 19.617], [1.19, 4.746, 23.5], [2.939, 7.148, 21.493], [4.691, 1.938, 23.453], [0.431, 2.374, 17.382], [8.189, 7.186, 23.444], [5.225, 4.037, 15.67], [-0.004, 9.725, 18.694], [9.938, 4.423, 21.685], [4.687, 8.558, 21.975], [1.189, 3.309, 21.973], [9.938, 5.894, 23.073], [3.9, 5.374, 16.37], [6.298, 7.43, 19.206], [2.611, 4.253, 18.405], [4.686, 3.308, 21.977], [6.436, 1.9, 21.493], [3.457, 3.815, 14.462], [1.298, 8.773, 19.891], [0.102, 10.229, 16.63], [0.41, 1.033, 13.008], [4.831, 0.692, 16.766], [2.165, 2.912, 12.402], [1.046, 1.837, 14.996], [1.978, 3.857, 16.336], [7.926, 6.343, 16.479], [4.501, 0.686, 18.965], [6.937, 10.81, 19.517], [3.409, 2.322, 17.01], [9.099, 5.033, 13.02], [8.363, 8.386, 12.969], [1.799, 7.541, 15.948], [10.103, 2.425, 9.989], [6.088, 3.518, 17.416], [4.873, 9.825, 10.773]]}, "notes_on_the_results": {"known_limit": "Where our DFT code holds a lanthanide's 4f shell in the core, it uses pslibrary's PAW files with an added f projector. That projector was set by agreement with VASP, so a repeat in VASP isn't wholly independent. "}, "run_times": ["melt and quench of 2 cells with the learned potential PET-MAD, 64 runs (162 atoms): 2,286 to 7,151 s each on 4 vCPUs (AMD EPYC, Intel Xeon).", "r²SCAN relaxation in our DFT code, 127 runs (162 atoms): 120 to 1,140 s each on 16 vCPUs (AMD EPYC, Intel Xeon).", "HSE06 single point in our DFT code, 4 runs (162 atoms): 818 to 1,476 s each on 16 vCPUs (Intel Xeon)."]}